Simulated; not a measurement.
{"series": "The size of Ta on a site of Ti in metals", "what_changes": "the host", "about": "These values are gathered from the members' own records, and the series may have further members that aren't given here. A pair of members is compared in the methods that have both. The methods disagree on it if two put it in opposite orders, each by more than any stated margin, and it's otherwise too close to tell if one is within that margin. Signs are counted likewise. A percentage is null where the mean size is within the margin. Agreement between methods doesn't show that they're right.", "quantities": [{"quantity": "the relaxation volume, in Å³", "methods_and_checks": ["Plane-wave PAW DFT, from supercells' stresses, with each method on its own lattice. On about 4×4×4 k-points the main method (PBEsol, or RPBE in Fe, Co and Ni) missed 63 measured volumes of solutes and vacancies in elemental metals by just over 25% of their mean size on average, with every clear sign right, which narrowly fails a mark that was set beforehand. It was worst in iron and for both vacancies that were checked, whose contractions came out about twice the measured ones. No compound was checked. The series' departures from straight lines depend on the k-mesh, and are unsure."], "members": [{"member": "C54 TiSi2", "PBEsol": 1.3, "r²SCAN": 1.1, "RPBE": 1.1}, {"member": "rock-salt TiC", "PBEsol": 2.4, "r²SCAN": 2.2, "RPBE": 2.2}, {"member": "rock-salt TiN", "PBEsol": 2.8, "r²SCAN": 2.7, "RPBE": 2.8}], "agreement": {"margin": 0.7, "all methods": {"on_each_member's_sign": {"agree": 3, "disagree": 0}, "on_each_pair's_order": {"agree": 2, "disagree": 0, "too_close_to_tell": 1}}, "r²SCAN against PBEsol": {"on_each_member's_sign": {"agree": 3, "disagree": 0}, "on_each_pair's_order": {"agree": 2, "disagree": 0, "too_close_to_tell": 1}, "mean_difference": -0.167, "mean_absolute_difference_as_percent_of_the_mean_size": 7.7, "mean_absolute_difference_in_changes_between_members_as_percent_of_their_mean_size": 6.7}, "RPBE against PBEsol": {"on_each_member's_sign": {"agree": 3, "disagree": 0}, "on_each_pair's_order": {"agree": 2, "disagree": 0, "too_close_to_tell": 1}, "mean_difference": -0.133, "mean_absolute_difference_as_percent_of_the_mean_size": 6.2, "mean_absolute_difference_in_changes_between_members_as_percent_of_their_mean_size": 13.3}}}]}